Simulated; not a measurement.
{"formula": "NiF2", "space_group": "P4_2/mnm", "property": "vacancy", "of": {"defect": "F vacancy", "charge": 0}, "method": {"name": "r²SCAN+U (U = 2.4 eV on Ni) supercell, relaxed in a fixed cell", "program": "dft", "known_error": ""}, "notes": ["It is in an antiferromagnetic supercell of 96 atoms that repeats every 11.2 Å.", "With a U, the energy of elemental F has a shift that is fitted to measured formation enthalpies.", "In the compound the chemical potential of F is at most its element's, and wherever it is lower, the vacancy costs less by as much.", "Only the neutral defect was calculated, though in a crystal with a gap a charged one may cost less.", "The remaining notes are on the crystal's structure and ground state.", "In our tests on five chlorides and bromides, the gap in r²SCAN with a U was up to 1.5 eV too narrow. We have tested no fluoride, whose gap may be several eV too narrow.", "r²SCAN+U can choose the wrong magnetic order, or give one to a crystal that really has none."], "values": {"formation_energy_with_its_atom_put_in_its_element_eV": 5.71, "element_as": "F₂'s fitted energy", "change_of_net_moment_muB": 1.0}, "structure": {"cell": {"a": 4.663, "c": 3.073}, "sites": [["Ni", "2a", 0, 0, 0], ["F", "4f", 0.303, 0.303, 0]], "relaxed_in": "r²SCAN+U (U = 2.4 eV on Ni)", "starting_structure": "a measured one from the Crystallography Open Database"}, "ground_state": {"method": "r²SCAN+U", "program": "dft", "energy_above_hull_meV_per_atom": 0, "magnetic_order": "antiferromagnetic"}, "notes_on_the_results": {"notes": ["Relaxing moves the nearest atoms: 3 Ni by between 0.09 Å inwards and 0.01 Å outwards.", "The crystal's gap in r²SCAN+U is 4.77 eV, and the vacancy leaves 2.0 electrons in it, about 0.3 eV above the valence band, and 1.0 electrons in it, about 2.7 eV above the valence band, and 1.0 empty states in it, about 3.9 eV above the valence band, and 1.0 empty states in it, about 4.5 eV above the valence band. Further filled levels lie up to about 0.2 eV above the valence band.", "Taken as a simple anion's, the vacancy frees one electron. A U can hold it on single atoms, so relaxations were started with it on chosen atoms, and with none chosen. In the lowest, no single atom with a U takes up much of it. Of the three starts, two ended in that state. The start on 1 Ni at 2.0 Å ended with it on no single atom with a U, 0.53 eV higher. Other placements may be lower.", "A learned potential (PET-OMat) gave DFT its first guess, and found no other low minimum by pushing the atoms around this vacancy."]}, "run_times": {"this_property": ["The learned potential PET-OMat, relaxations of a supercell with a vacancy (95 atoms, 1 defect position): 37 s on 16 vCPUs (AMD EPYC).", "r²SCAN+U relaxation in a fixed cell, 4 runs (4 k-points, spin-polarised): from 55 s (96 atoms, 5 steps) to 87 s (95 atoms, 7 steps) on 16 vCPUs (AMD EPYC), summing to 4.8 min.", "r²SCAN+U single point, 2 runs (6 atoms, spin-polarised): 5 s (64 k-points) and 9 s (432 k-points) on 4 vCPUs (AMD EPYC).", "r²SCAN+U single point (95 atoms, 3×3×3 k-mesh, spin-polarised): 1.9 min on 16 vCPUs (AMD EPYC).", "Together these used 1.9 vCPU-hours.", "Its runs, timed or not, include those on the perfect crystal, but not any shared ones behind its element's energy."]}}